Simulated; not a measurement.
{"fragment": "SiCl2", "formula": "SiCl2", "face": "CoSi₂(111)", "about": "Part of a network of reactions for the thermal atomic layer deposition of CoSi2 on itself. The slab was cut from the crystal at rev-vdW-DF2's lattice (a = 5.349 Å), and is 10.7 Å thick, with its lowest 50% of atoms held and Si outermost. In rev-vdW-DF2 it had the lowest surface energy of 18 endings of 9 low-index faces that aren't polar, each in its smallest cell, at chemical potentials midway between those of the film's equilibria with its two neighbouring solids. In rev-vdW-DF2's tests of this slab with Cl, CO and an adatom, a finer k-mesh than the energies' moved an energy of adsorption by up to 0.02 eV (1.6%), a wider cell (where the site was the same) by 0.01 eV (1.2%), and more held layers by 0.09 eV (7.5%), where the percentages are of those energies' mean size.", "method": "Plane-wave PAW DFT. rev-vdW-DF2 made the structures and vibrations, from starts that learned potentials proposed, and r²SCAN+rVV10, optB88-vdW and RPBE are single points on those structures. optB88-vdW is close kin to rev-vdW-DF2, so their agreement shows little, and RPBE has no dispersion, so it binds large fragments too weakly. A star marks what is adsorbed. Each fragment is alone in its cell on a clean face, where a film that grows is crowded and rough. Energies are electronic, with no zero-point energy unless they say so. The slab is Co36Si72, with its lowest 54 atoms held, in a cell of 1.12 nm² by 27.5 Å, with a dipole correction. Its k-mesh is 2×2 shifted for structures and 3×3 shifted for energies, which are extrapolated from a Gaussian smearing of 0.2 eV. Each energy had a search for lower electronic states. rev-vdW-DF2's also tested for a magnet, and the other methods have spin only where it found one. Free molecules and solids were relaxed in rev-vdW-DF2 too, in cells and meshes of their own, and each method has one cutoff for them and the slab. Atoms count as bonded within 1.22 times the sum of their covalent radii plus 0.1 Å, and hollows of different stacking aren't told apart. Wavenumbers are with the slab held still, so by the reduced mass the stretch of a bond to one of its atoms is too low, by up to about half where that atom is much the lighter.", "search": "The learned potential PET-MAD relaxed 112 starts, which were made by docking it at random sites. It then tried 64 changes to the lowest. Another learned potential relaxed 144 more starts. DFT relaxed 2 of the proposed structures.", "known_errors": ["Against 9 binding energies of H, O and small molecules on Ru, Rh and Ir, derived from measurements, the mean absolute error was 0.33 eV (29% of the mean size) in rev-vdW-DF2, 0.49 (43%) in r²SCAN+rVV10, 0.33 (29%) in optB88-vdW and 0.29 (25%) in RPBE. In rev-vdW-DF2, all of them were too strong. RPBE's error is mostly that of NH₃ and two alkanes, which it binds too weakly or not at all. In rev-vdW-DF2, 7 differences between them of over 0.2 eV (0.61 on average) were 25% off, and 100% had the right sign. So rev-vdW-DF2 missed our pass mark (0.2 eV and 25%, with differences under 50% off and 85% right in sign). Trends between faces are barely tested. No measured case had a halogen, a precursor or a large ligand, or was on Mo or a compound.", "A random 75 early fragments were searched again, about three times as hard and from another seed. In rev-vdW-DF2 that found a state over 0.1 eV lower (3% of a mean formation energy) in 6 of them, by at most 0.8 eV. The larger ones among them had had about 50 to 65 starts on PET-MAD, where later ones have 112."], "first_starts_that_became_something_else_on_PET-MAD": {"SiCl* + Cl*": 17, "2 Cl* + Si*": 1}, "adsorption_energy_eV": {"reaction": "SiCl2(g) → SiCl2*", "rev-vdW-DF2": -2.25, "r²SCAN+rVV10": -2.75, "optB88-vdW": -2.19, "RPBE": -1.6, "range": "1.15 eV, 52% of their mean size (0.56 eV without RPBE)", "signs": "agree"}, "formation_energy_eV": {"reaction": "2 HCl(g) + SiH4(g) → SiCl2* + 3 H2(g)", "rev-vdW-DF2": -2.45, "r²SCAN+rVV10": -2.66, "optB88-vdW": -2.44, "RPBE": -1.68, "range": "0.98 eV, 42% of their mean size (0.22 eV without RPBE)", "signs": "agree"}, "desorption": {"about": "Whole, by detailed balance with an ideal gas, assuming that every collision sticks with no barrier, on 15 sites a nm². It may react sooner. The adsorbate's atoms vibrate harmonically on a rigid slab, with imaginary modes and those under 50 cm⁻¹ raised to that, which understates the entropy of what is loosely bound.", "°C": [200, 300, 400], "rev-vdW-DF2_zero_point_change_on_adsorbing_eV": 0.05, "free_energy_of_adsorption_at_10_Pa_eV": {"rev-vdW-DF2": [-0.94, -0.68, -0.43], "r²SCAN+rVV10": [-1.43, -1.18, -0.92], "optB88-vdW": [-0.87, -0.61, -0.36], "RPBE": [-0.28, -0.03, 0.23]}, "log10_rate_constant_per_s": {"rev-vdW-DF2": [-6.1, -2.1, 0.6], "r²SCAN+rVV10": [-11.4, -6.5, -3.1], "optB88-vdW": [-5.4, -1.5, 1.1], "RPBE": [0.9, 3.6, 5.5], "range": [12.3, 10.1, 8.6], "range_without_RPBE": [6.0, 5.0, 4.2]}}, "in_rev-vdW-DF2": {"bonded": "Si to 1 Co and 1 Si", "bonds_to_the_slab_Å": {"Si2–Co(s)": [2.21], "Si2–Si(s)": [2.38]}, "own_bonds_Å": {"Cl1–Si2": 2.08, "Si2–Cl3": 2.08}, "bader_charge_e": 0.01, "bader_charges_e": {"Cl1": -0.72, "Si2": 1.46, "Cl3": -0.72}, "work_function_eV": {"clean": 5.15, "with_it": 5.25}, "d_band_centre_of_the_bonded_atoms_when_clean_eV": -1.26, "largest_move_of_a_slab_atom_Å": 0.19, "wavenumbers_cm-1": "32 56 65 126 138 205 252 509 524", "structure_Å": "Cl1 0.00 0.00 2.94; Si2 0.87 1.37 1.63; Cl3 1.63 2.80 2.93; Co(s) 0.36 1.65 -0.50; Si(s) 2.42 0.47 0.08"}, "run_times": ["a search for a fragment's poses with the learned potential PET-MAD (111 atoms): 645 s on 16 vCPUs (AMD EPYC).", "relaxations with a learned potential, and not DFT (111 atoms): 21 s on one shared H100.", "rev-vdW-DF2 relaxation of a slab, 3 runs (108 to 111 atoms): 32 to 152 s each on 16 vCPUs (AMD EPYC).", "rev-vdW-DF2 single point on a slab, with a search for lower electronic states, 3 runs (108 to 111 atoms): 19 to 490 s each on 16 vCPUs (AMD EPYC).", "r²SCAN+rVV10 single point on a slab, with a search for lower electronic states, 2 runs (108 to 111 atoms): 115 to 774 s each on 16 vCPUs (AMD EPYC, Intel Xeon).", "optB88-vdW single point on a slab, with a search for lower electronic states, 2 runs (108 to 111 atoms): 45 to 69 s each on 16 vCPUs (AMD EPYC).", "RPBE single point on a slab, with a search for lower electronic states, 2 runs (108 to 111 atoms): 34 to 52 s each on 16 vCPUs (AMD EPYC, Intel Xeon).", "rev-vdW-DF2 force constants of an adsorbate by finite differences in the DFT code (111 atoms): 352 s on 16 vCPUs (AMD EPYC)."]}